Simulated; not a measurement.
{"formula": "NdFe4Sb12", "space_group": "Im-3", "property": "magnetic ground state among collinear orders", "method": {"name": "r²SCAN", "program": "our DFT code", "known_error": "On metals of V to Ni other than oxides and halides in our tests, it told rightly whether a magnet has a net moment or is an antiferromagnet in 82 of 96, made strong magnets' net moments 14% too large on average, and gave moments to 13 of 22 that have no magnetic order. Its competing phases and elements may have used any of our builds. Put on one zero, their energies agreed within 0.13 meV per atom in nine of ten, but about one magnetic run in fifty ended in another state."}, "notes": ["The moments are spins alone, and a site's is that within a sphere whose radius is about 0.4 of its atom's shortest bond.", "Nd is calculated as trivalent, with its 4f electrons held in the core, so their moment and levels are left out. Its PAW file is pslibrary's, regenerated with an added f projector that was set by agreement with VASP.", "r²SCAN puts the magnetic metals Cr, Fe and Co too low in energy beside many of their compounds, so one that has been made can seem unstable, most of all where that element is among its competing phases.", "Plain r²SCAN's moments in the antiferromagnetic metals that we tested were about right where the measured ones are large, but 1 to 2 μB too high where those are about 2 μB or less. Plain r²SCAN also gives moments, small or large, to many metals that have no magnetic order."], "caution": "Some of these results are doubtful; see the notes after them.", "values": {"magnetic_order_without_4f_moments": "antiferromagnetic", "kind_of_order_is_decided_in_this_method": true, "net_moment_without_4f_moments_μB_per_formula_unit": 0.0, "site_moments_without_4f_moments_μB": {"Fe": [1.24, -1.24]}, "list_of_orders": [{"order": "the ground state's order (spins opposed in all of the Fe–Fe pairs at 4.57 Å)", "energy_meV_per_magnetic_atom": -24}, {"order": "spins opposed in 1/3 of the Fe–Fe pairs at 4.57 Å (1.0 μB on Fe)", "energy_meV_per_magnetic_atom": -12.7}, {"order": "spins opposed in half of the Fe–Fe pairs at 4.57 Å (0.9 μB on Fe)", "energy_meV_per_magnetic_atom": -9.6}, {"order": "spins opposed in 2/3 of the Fe–Fe pairs at 4.57 Å", "energy_meV_per_magnetic_atom": -6.7}, {"order": "parallel spins (0.6 μB on Fe)", "energy_meV_per_magnetic_atom": 0}]}, "structure": {"cell": {"a": 9.175}, "sites": [["Nd", "2a", 0, 0, 0], ["Fe", "8c", 0.25, 0.25, 0.25], ["Sb", "24g", 0, 0.1606, 0.3354]], "relaxed_in": "r²SCAN", "starting_structure": "a calculated one from the Materials Project"}, "ground_state": {"method": "r²SCAN", "program": "our DFT code", "energy_above_hull_meV_per_atom": 63}, "notes_on_the_results": {"notes": ["By their coarse meshes of k-points, the list's energies can be several meV off.", "Spins are opposed in all of the Fe–Fe pairs at 4.59 Å and in none at 6.49 Å. The spins form alternating (111) layers, 2.6 Å apart.", "This is the lowest state found from 11 collinear starts. The list's distances and energies, per Fe, are from rougher runs with fewer k-points, on the structure relaxed from parallel spins. With the two compared states relaxed and with the full k-points, this state lies 28 meV per Fe below parallel spins. The list leaves out the state without moments, which lies at +54.", "A further run with spin–orbit coupling didn't finish."]}}